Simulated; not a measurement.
{"formula": "Ga(IO3)3", "space_group": "P6_3", "property": "band gap", "method": {"name": "HSE06, without phonons or spin–orbit coupling, but for the values that name the coupling", "program": "dft"}, "notes": ["The change that spin–orbit coupling makes to the gap is from HSE06 made self-consistent with it."], "values": {"band_gap_eV": 4.91, "gap_type": "indirect", "valence_top_at": "M", "conduction_bottom_at": "Γ", "least_direct_gap_eV": 4.96, "least_direct_gap_at": "Γ", "band_gap_with_spin_orbit_eV": 4.84, "least_direct_gap_with_spin_orbit_eV": 4.89}, "structure": {"cell": {"a": 9.128, "c": 5.308}, "sites": [["Ga", "2b", "1/3", "2/3", 0], ["I", "6c", 0.0226, 0.3364, 0.642], ["O", "6c", 0.0482, 0.2207, 0.8928], ["O", "6c", 0.127, 0.5498, 0.7894], ["O", "6c", 0.1915, 0.7128, 0.2283]], "relaxed_in": "r²SCAN", "starting_structure": "a measured one from the Crystallography Open Database"}, "measured": ["The measured optical gap is 3.94 eV, at an unstated temperature, by optical measurement, taken here to be of the form with space group P6_3 (Wang et al., Journal of Materials Chemistry C, 2023).", "A measured optical gap includes the effect of vibrations, which usually narrow it, by as much as 1 eV in the widest gaps. The exciton's binding lowers it too, and only some calculations include that. It can lie above a calculated one where the gap is indirect or forbidden, or where it is read from a Tauc plot, which depends on the kind of transition that is assumed."], "ground_state": {"method": "r²SCAN", "program": "dft", "energy_above_hull_meV_per_atom": 0, "band_gap_eV": 3.96, "band_gap_with_spin_orbit_eV": 3.9, "magnetic_order": "none"}, "notes_on_the_results": {"on_the_method": {"known_error": "In our tests on crystals other than halides to which it gave 4 to 6 eV, HSE06 missed 14 measured band gaps by 0.4 eV on average, nearly always too narrow, and 28 edges of absorption by as much, either way."}}, "run_times": {"this_property": ["HSE06 single point with band energies (26 atoms, 16 k-points, bands at 4 k-points): 54 s on 16 vCPUs (AMD EPYC).", "HSE06 single point (26 atoms, 16 k-points): 17 s on 16 vCPUs (AMD EPYC).", "HSE06+SOC single point (26 atoms, 16 k-points): 1.8 min on 32 vCPUs (AMD EPYC).", "Together these used 77 vCPU-minutes."]}}